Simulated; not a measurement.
{"formula": "LaTmO3", "space_group": "Pnma", "property": "refractive index and optical absorption", "method": {"name": "r²SCAN by independent particles, moved to HSE06's gap, without excitons, local fields, phonons or spin–orbit coupling", "program": "our DFT code"}, "notes": ["The 4f electrons of Tm are held in the core, so every transition from or to them is missing, and the real crystal can absorb light below these onsets. r²SCAN misplaces the f levels of La, so the transitions from or to them are unreliable.", "The onsets share the error of HSE06's gap. In our tests on 19 crystals other than halides to which it gave over 6 eV, HSE06 missed the measured gap, mostly an edge of absorption, by 0.65 eV on average, and was usually too narrow.", "The remaining notes are on the crystal's structure and ground state.", "Tm is calculated as trivalent, with its 4f electrons held in the core, so their moment and levels are left out. Its PAW file is pslibrary's, regenerated with an added f projector that was set by agreement with VASP.", "Tm's empty 4f level may really lie below the conduction band, and narrow the gap.", "The gap in r²SCAN is usually too narrow, unless a real 4f level lies inside it."], "caution": "The crystal's structure or ground state is in some doubt; see the notes after the results.", "structure": {"cell": {"a": 6.017, "b": 8.394, "c": 5.828}, "sites": [["La", "4c", 0.0487, 0.25, 0.4854], ["Tm", "4a", 0, 0, 0], ["O", "4c", 0.4485, 0.25, 0.6212], ["O", "8d", 0.196, 0.5645, 0.6944]], "relaxed_in": "r²SCAN", "starting_structure": "a calculated one from the Materials Project"}, "values": {"refractive_index_at_long_wavelengths": 1.97, "electronic_permittivity": 3.87, "refractive_index_at_589_nm": 2.0, "refractive_index_at_589_nm_by_polarisation": {"along a": 2.0, "along b": 1.97, "along c": 2.02}, "birefringence_at_long_wavelengths": 0.044, "birefringence_at_589_nm": 0.047, "abbe_number": 46, "onset_of_direct_absorption_at_1_per_μm_eV": 6.53, "onset_above_band_gap_eV": 0.07, "onset_of_direct_absorption_at_10_per_μm_eV": 6.74, "direct_absorption_at_589_nm_per_μm": 0, "efficiency_of_an_ideal_solar_cell_0.5_μm_thick_by_direct_absorption_percent": 0.0}, "ground_state": {"method": "r²SCAN", "program": "our DFT code", "energy_above_hull_meV_per_atom": 0, "magnetic_order_without_4f_moments": "none"}, "notes_on_the_results": {"notes": ["Every transition is moved up by 1.38 eV, which makes the least direct gap 6.45 eV, as in HSE06. That is also its band gap.", "The transition across r²SCAN's least direct gap, at Γ, is weak: its Kane energy 2|p|²/m is 0.46 eV, as a mean over polarisations (1.4 along a, 0.00 along b and 0.00 along c). The first transition at that point whose mean Kane energy is 1 eV or more lies 0.27 eV higher.", "Some polarisation reaches 1 per μm at 6.47 eV, and at 6.66 eV all of them do, a spread of 0.18 eV. By axis, it is first reached at 6.47 eV along a, 6.54 eV along b and 6.66 eV along c.", "Up to 13 eV, the mean ε₂, smoothed, has a peak of 6.7 at 9.6 eV.", "The remaining notes are on the crystal's structure and ground state.", "Learned potentials relaxed some other structures of this formula and put them higher, and DFT didn't calculate them, so one may still be lower."], "on_the_method": {"known_error": "We have no test with 4f electrons held in the core, and in our tests on 54 other crystals with direct gaps over 1.2 eV, it missed the refractive index measured below the gap by 3% on average."}}, "run_times": {"this_property": ["Our DFT code, HSE06 single point with band energies (20 atoms, 24 k-points, bands at 6 k-points): 2.0 min on 16 vCPUs (AMD EPYC).", "Our DFT code, r²SCAN single point with independent-particle optics, 2 runs (20 atoms, 72 k-points): 20 s (1 k-point for the optics, 107 empty bands) and 7.9 min (131 empty bands) on 4 vCPUs (AMD EPYC).", "Together these used 65 vCPU-minutes."]}}